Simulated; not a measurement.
{"formula": "Nb4ZnInC2", "space_group": "P-6m2", "property": "optical response and colour of a metal", "method": {"name": "r²SCAN", "program": "dft", "known_error": "In our tests on 21 metals, its reflectance near 633 nm missed the measured one by 4 percentage points in the median, but by 19 to 28 in copper, TiN and AuAl₂, and in an earlier test by 38 in VN."}, "notes": ["The spectrum is that of independent particles, without local fields or spin–orbit coupling. The free electrons' damping isn't calculated, but taken as 0.1 eV. The transitions between bands are smeared by 0.1 eV, and their lifetimes, which would smooth peaks and dips, are left out.", "A reflectance is a flat surface's at normal incidence, and the colour is that of its mirror reflection in daylight. They and ε are means over polarisations. The film is free-standing and has that mean ε, and the sunlight is AM1.5G. The sphere is far smaller than the wavelength, and a value for a range is a mean over photon energy. The dip is the lowest clear local minimum from 390 to 750 nm, and its place is only rough.", "The lowest plasmon is taken as the first energy at which ε₁ rises through zero with an ε₂ under 2, or under 5 if that zero is sharp. The strongest peak of energy loss can lie far higher. Over 8 eV ε₁ often grazes zero, so the plasmon can be many eV wide, and another zero could have counted. Its energy hasn't been tested against measurement."], "values": {"unscreened_plasma_energy_of_free_electrons_eV": 3.35, "least_unscreened_plasma_energy_over_polarisations_eV": 2.85, "polarisation_of_plasmon_and_onset": "across c", "lowest_plasmon_eV": 17.7, "interband_onset_eV": null, "reflectance_percent": {"450 nm": 51, "550 nm": 45, "633 nm": 46, "650 nm": 46}, "permittivity_at_633_nm": {"ε1": 5.2, "ε2": 17}, "dip_in_reflectance": {"wavelength_nm": 540, "reflectance_percent": 45}, "interband_ε2": {"0.5 eV": 35, "0.75 eV": 33, "1 eV": 37, "1.25 eV": 33, "1.5 eV": 29, "2 eV": 17, "3 eV": 18, "5 eV": 11}, "colour_CIELAB": {"L*": 74, "a*": 1, "b*": -4, "C*": 4}, "sunlight_absorbed_by_an_opaque_piece_percent": 46, "daylight_through_a_10_nm_film_percent": 26, "width_of_hyperbolic_range_eV": 0.0, "absorption_of_a_small_sphere_in_water_um2_per_um3": {"400 to 700 nm": 12, "700 to 1350 nm": 5.0}, "mean_interband_ε2_from_800_to_2500_nm": 34}, "structure": {"cell": {"a": 3.165, "c": 14.011}, "sites": [["Nb", "2g", 0, 0, 0.3265], ["Nb", "2h", "1/3", "2/3", 0.1563], ["Zn", "1a", 0, 0, 0], ["In", "1d", "1/3", "2/3", 0.5], ["C", "2i", "2/3", "1/3", 0.2401]], "relaxed_in": "r²SCAN", "starting_structure": "a calculated one from the Open Quantum Materials Database"}, "ground_state": {"method": "r²SCAN", "program": "dft", "energy_above_hull_meV_per_atom": 40, "magnetic_order": "none"}, "notes_on_the_results": {"notes": ["The free electrons' plasma energy is 3.35 eV (3.6 across c and 2.8 along c). The plasmon is given for light polarised across c, where the crystal conducts best. That polarisation's ε₁ first rises through zero at 0.55 eV, but with an ε₂ of 41 that is too damped to count as a plasmon. The lowest zero that is sharp, or has little loss, is the plasmon at 17.70 eV.", "Up to 8 eV, the mean ε₂ of the transitions between bands has local peaks of 20 at 2.6 eV, 13 at 5.3 eV and 11 at 6.9 eV. For light polarised across c, the ε₂ of the transitions between bands is already over 1 at 0.3 eV, the lowest energy that is looked at, so no onset is given. A clear window, in which it stays under 1 just above the plasmon, is looked for only where the plasmon lies under 5 eV.", "At 633 nm, by axis, ε is 4.0 + 19i across c and 7.7 + 12i along c. Depending on the polarisation, it reflects 50% across c and 39% along c, a contrast of 10 points by the unrounded values.", "Between 0.5 and 5 eV, a small sphere of it in water absorbs with its most prominent peak at 4.60 eV, where its cross-section for each volume is 41 μm² per μm³ and ε is 0.03 + 10i for the polarisation that absorbs most. The sphere's plasmon needs ε₁ near −3.5 and a small ε₂.", "From 5.33 eV to 5.95 eV, ε₁ is negative for one polarisation and positive for another, and that is the widest of several such stretches. But to count as hyperbolic it has to be larger in size than ε₂ in both, and no such range is 0.05 eV wide. Within that stretch it comes nearest at 5.56 eV, where ε is −2.9 + 12i across c and 2.2 + 12i along c."]}, "run_times": {"this_property": ["r²SCAN single point with independent-particle optics (8 atoms, 588 k-points, 102 bands, k·p interpolation between the k-points): 62 s on 4 vCPUs (AMD EPYC)."]}}